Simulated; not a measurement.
{"formula": "Mn2BiTe", "space_group": "P-6m2", "property": "optical response and colour of a metal", "method": {"name": "r²SCAN", "program": "dft", "known_error": "In our tests on 21 metals, its reflectance near 633 nm missed the measured one by 4 percentage points in the median, but by 19 to 28 in copper, TiN and AuAl₂, and in an earlier test by 38 in VN."}, "notes": ["The spectrum is that of independent particles, without local fields or spin–orbit coupling. The free electrons' damping isn't calculated, but taken as 0.1 eV. The transitions between bands are smeared by 0.1 eV, and their lifetimes, which would smooth peaks and dips, are left out.", "A reflectance is a flat surface's at normal incidence, and the colour is that of its mirror reflection in daylight. They and ε are means over polarisations. The film is free-standing and has that mean ε, and the sunlight is AM1.5G. The sphere is far smaller than the wavelength, and a value for a range is a mean over photon energy. The dip is the lowest clear local minimum from 390 to 750 nm, and its place is only rough.", "These are the figures of the magnetic order that is given, and can change much with that order. The plasma energy and colour can be far off if the moments are false.", "The lowest plasmon is taken as the first energy at which ε₁ rises through zero with an ε₂ under 2, or under 5 if that zero is sharp. The strongest peak of energy loss can lie far higher. Over 8 eV ε₁ often grazes zero, so the plasmon can be many eV wide, and another zero could have counted. Its energy hasn't been tested against measurement.", "The remaining notes are on the crystal's structure and ground state.", "r²SCAN can give a metal moments that are too large, or that the real one lacks, and can choose the wrong order.", "r²SCAN's large moments on Mn made several metals' volumes over 5% too large in our tests."], "structure": {"cell": {"a": 4.073, "c": 6.833}, "sites": [["Mn", "2g", 0, 0, 0.2576], ["Bi", "1c", "1/3", "2/3", 0], ["Te", "1f", "2/3", "1/3", 0.5]], "relaxed_in": "r²SCAN", "starting_structure": "a guess, made by putting other elements into a known structure and scaling its cell"}, "values": {"unscreened_plasma_energy_of_free_electrons_eV": 2.5, "least_unscreened_plasma_energy_over_polarisations_eV": 1.33, "polarisation_of_plasmon_and_onset": "across c", "lowest_plasmon_eV": 15.31, "interband_onset_eV": null, "reflectance_percent": {"450 nm": 47, "550 nm": 57, "633 nm": 55, "650 nm": 54}, "permittivity_at_633_nm": {"ε1": 11, "ε2": 26}, "dip_in_reflectance": {"wavelength_nm": 470, "reflectance_percent": 45}, "interband_ε2": {"0.5 eV": 11, "0.75 eV": 4.5, "1 eV": 6.2, "1.25 eV": 13, "1.5 eV": 24, "2 eV": 28, "3 eV": 17, "5 eV": 6.1}, "colour_CIELAB": {"L*": 79, "a*": -1, "b*": 8, "C*": 8}, "sunlight_absorbed_by_an_opaque_piece_percent": 50, "daylight_through_a_10_nm_film_percent": 20, "width_of_hyperbolic_range_eV": 0.1, "absorption_of_a_small_sphere_in_water_um2_per_um3": {"400 to 700 nm": 13, "700 to 1350 nm": 2.3}, "mean_interband_ε2_from_800_to_2500_nm": 10}, "ground_state": {"method": "r²SCAN", "program": "dft", "energy_above_hull_meV_per_atom": 99, "magnetic_order": "antiferromagnetic"}, "notes_on_the_results": {"notes": ["The free electrons' plasma energy is 2.50 eV (2.9 across c and 1.3 along c). The plasmon is given for light polarised across c, where the crystal conducts best. That polarisation's ε₁ first rises through zero at 0.70 eV, but with an ε₂ of 7.6 that is too damped to count as a plasmon. The lowest zero that is sharp, or has little loss, is the plasmon at 15.31 eV.", "Up to 8 eV, the mean ε₂ of the transitions between bands has local peaks of 30 at 1.7 eV and 7.4 at 6.0 eV. For light polarised across c, the ε₂ of the transitions between bands is already over 1 at 0.3 eV, the lowest energy that is looked at, so no onset is given. A clear window, in which it stays under 1 just above the plasmon, is looked for only where the plasmon lies under 5 eV.", "At 633 nm, depending on the polarisation, it reflects 55% across c and 53% along c, a contrast of 2 points.", "Between 0.5 and 5 eV, a small sphere of it in water absorbs with its most prominent peak at 2.56 eV, where its cross-section for each volume is 18 μm² per μm³ and ε is 0.59 + 11i for the polarisation that absorbs most. By 5 eV that cross-section has risen further, to 74. The sphere's plasmon needs ε₁ near −3.5 and a small ε₂.", "From 0.35 eV to 0.45 eV the crystal is hyperbolic: ε₁ is negative for one polarisation and positive for another, and in both larger in size than ε₂. The loss matters least at 0.37 eV, where ε is −37 + 33i across c and 15 + 13i along c. Its lower end is set by the positive ε₁, and just beyond it ε is 13 + 13i along c. Its upper end is set by the negative ε₁, and just beyond it ε is −22 + 22i across c."]}, "run_times": {"this_property": ["r²SCAN single point with independent-particle optics (8 atoms, 1,280 k-points, 137 bands, k·p interpolation between the k-points, spin-polarised): 2.0 min on 16 vCPUs (AMD EPYC)."]}}